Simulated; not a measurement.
{"step": "Ir(cod)(Cp)* → Ir(Cp)* + cod*", "abbreviations": {"cod": "1,5-cyclooctadiene, C8H12", "Cp": "cyclopentadienyl, C5H5"}, "face": "Ir(211)", "about": "Part of a network of reactions for the thermal atomic layer deposition of Ir on itself. The slab was cut from the crystal at rev-vdW-DF2's lattice (a = 3.859 Å), and is 8.5 Å thick, with its lowest 50% of atoms held. It has (111) terraces three atoms wide, between (100) steps. In rev-vdW-DF2's tests of this slab with Cl, CO and an adatom, a finer k-mesh than the energies' moved an energy of adsorption by up to 0.008 eV (0.4%), a wider cell (where the site was the same) by 0.009 eV (0.5%), and more held layers by 0.02 eV (1.2%), where the percentages are of those energies' mean size.", "method": "Plane-wave PAW DFT in our DFT code. rev-vdW-DF2 made the structures and vibrations, from starts that learned potentials proposed, and r²SCAN+rVV10, optB88-vdW and RPBE are single points on those structures. optB88-vdW is close kin to rev-vdW-DF2, so their agreement shows little, and RPBE has no dispersion, so it binds large fragments too weakly. A star marks what is adsorbed. Each fragment is alone in its cell on a clean face, where a film that grows is crowded and rough. Energies are electronic, with no zero-point energy unless they say so. The slab is Ir120, with its lowest 60 atoms held, in a cell of 1.82 nm² by 27.5 Å, with a dipole correction. Its k-mesh is 2×2 shifted for structures and 2×2 shifted for energies, which are extrapolated from a Gaussian smearing of 0.2 eV. Each energy had a search for lower electronic states. rev-vdW-DF2's also tested for a magnet, and the other methods have spin only where it found one. Wavenumbers are with the slab held still, so by the reduced mass the stretch of a bond to one of its atoms is too low, by up to about half where that atom is much the lighter. Reactants and products are each at their lowest found, and apart, from runs that aren't among those timed here. For a metal complex that any cycle doses, a whole silane, H2, O2, O3 and N2O, that is only among the forms in which it lands from the gas. Free molecules and solids were relaxed in rev-vdW-DF2 too, in cells and meshes of their own, and each method has one cutoff for them and the slab. Atoms count as bonded within 1.22 times the sum of their covalent radii plus 0.1 Å, and hollows of different stacking aren't told apart.", "search": "The learned potential PET-MAD began 96 scans, and refined the lowest, which it also tried at 72 other places. Another learned potential climbed from 32 copies of the lowest tops. A second search began from a low pose of Ir(cod)(Cp)* that DFT had relaxed. DFT tried 2 of the lowest paths, and a lower one may exist. Moves between sites and conformers are taken to be faster than the step. One calculator jumped between all these structures, which is the likely cause of any warning on its trajectory's energy. This is a second and harder search, whose top is given in place of the first one's.", "known_errors": ["Against 15 barriers of small molecules on Ru, Rh, Ir and NiAl, derived from measurements (three are those of functionals that match molecular beams, one of them RPBE), the mean absolute error was 0.41 eV (46% of the mean size) in rev-vdW-DF2, 0.50 (55%) in r²SCAN+rVV10, 0.35 (39%) in optB88-vdW and 0.16 (18%) in RPBE. On average rev-vdW-DF2 put the 7 from the gas 0.56 eV (77%) too low, the 5 splittings on the surface 0.29 eV (31%) too low and the 3 recombinations 0.28 eV (22%) too high. In rev-vdW-DF2, 29 differences between them of over 0.2 eV (0.87 on average) were 58% off, and 86% had the right sign. So rev-vdW-DF2 missed our pass mark (0.2 eV and 25%, with differences under 50% off and 85% right in sign). RPBE met it. Trends between faces are barely tested. No measured case had a halogen, a precursor or a large ligand, or was on Mo or a silicide.", "In all 26 whole reactions that were checked against tabulated enthalpies (of metal halides, carbonyls and RuO₄), all four methods put the way from the gaseous precursor to the film too far uphill, by a mean 1.6 to 1.9 eV a molecule (47% to 57% of the mean size). Their spread doesn't show this error, and how it's shared among the steps is unknown.", "A random 162 steps were searched again on PET-MAD alone, about three times as hard and from another seed. In rev-vdW-DF2 its top was over 0.1 eV lower (about 14% of a typical barrier) in 24, and that much higher in 11. Only 10 of the lower ones were converged saddles that lead to the products, and those were at most 0.5 eV lower.", "As a test of the program alone, VASP made r²SCAN+rVV10 single points on the same structures for 1099 steps of smaller fragments without spin. Its barriers differed from our DFT code's by a mean 0.004 eV (0.6% of their mean size), and by at most 0.03."], "outcome": "The top is a saddle that was converged on DFT's forces, with a negative curvature along its mode. DFT relaxations from its two sides gave the structures before and after it. Those could stop at 0.05 eV/Å, so either may be a shelf and no true minimum. It's the highest point of a path of several stages, not all of which DFT followed. The Ir–C distance is already 2.70 Å in the minimum before this saddle, which is past what counts as a bond. DFT also followed that first stretch, and its top lies 0.16 eV lower in rev-vdW-DF2, though that is no converged saddle.", "top_above_the_reactants_eV": {"rev-vdW-DF2": 0.48, "r²SCAN+rVV10": 0.44, "optB88-vdW": 0.54, "RPBE": 0.25, "range": "0.29 eV, 68% of their mean size (0.10 eV without RPBE)"}, "top_above_the_free_molecule_eV": {"rev-vdW-DF2": -3.76, "r²SCAN+rVV10": -4.5, "optB88-vdW": -3.51, "RPBE": -0.61, "range": "3.89 eV, 126% of their mean size (0.99 eV without RPBE)", "signs": "agree"}, "reaction_energy_eV": {"rev-vdW-DF2": -1.47, "r²SCAN+rVV10": -1.56, "optB88-vdW": -1.54, "RPBE": -2.21, "range": "0.74 eV, 44% of their mean size (0.09 eV without RPBE)", "signs": "agree"}, "rates": {"about": "By transition-state theory, at kT/h over the highest in free energy of the top and the two sides, with no tunnelling, diffusion or count of equivalent paths. Where two fragments meet, a constant is per site, and is to be multiplied by both coverages. The adsorbate's atoms vibrate harmonically on a rigid slab, with imaginary modes and those under 50 cm⁻¹ raised to that, which understates the entropy of what is loosely bound.", "°C": [200, 300, 400], "forward": {"rev-vdW-DF2_zero_point_change_to_the_top_eV": -0.13, "rev-vdW-DF2_prefactor_over_the_top_at_300_°C_per_s": "3.3e+12", "log10_rate_constant_per_s": {"rev-vdW-DF2": [8.7, 9.4, 9.9], "r²SCAN+rVV10": [9.1, 9.8, 10.2], "optB88-vdW": [8.1, 8.9, 9.5], "RPBE": [11.2, 11.5, 11.7], "range": [3.1, 2.6, 2.2], "range_without_RPBE": [1.0, 0.9, 0.7]}}, "backward": {"rev-vdW-DF2_zero_point_change_to_the_top_eV": -0.15, "rev-vdW-DF2_prefactor_over_the_top_at_300_°C_per_s": "1.7e+11", "log10_rate_constant_per_s": {"rev-vdW-DF2": [-7.9, -4.6, -2.2], "r²SCAN+rVV10": [-8.5, -5.1, -2.7], "optB88-vdW": [-9.3, -5.7, -3.2], "RPBE": [-13.3, -9.1, -6.1], "range": [5.4, 4.5, 3.9], "range_without_RPBE": [1.4, 1.1, 1.0]}}, "from_the_gas": {"about": "Of an ideal gas that is trapped at every collision, and then either leaves or takes this step, on 15 sites a nm².", "collisions_per_site_and_s_at_10_Pa": [4200.0, 3800.0, 3500.0], "log10_chance_per_collision": {"rev-vdW-DF2": [0.0, 0.0, 0.0], "r²SCAN+rVV10": [0.0, 0.0, 0.0], "optB88-vdW": [0.0, 0.0, 0.0], "RPBE": [-0.1, -0.9, -1.8], "range": [0.1, 0.9, 1.8], "range_without_RPBE": [0.0, 0.0, 0.0]}}}, "in_rev-vdW-DF2": {"apart": {"Ir(cod)(Cp)*": "Ir to 5 Ir; C to 1 Ir (×5)", "Ir(Cp)*": "Ir to 5 Ir; C to 1 Ir (×3)", "cod*": "C to 1 Ir (×4)"}, "along_the_path": {"before": {"eV_against_the_top_on_the_structures_mesh": -0.16, "parting_Ir1–C2_Å": 2.7, "bonded": "Ir to 5 Ir; C to 1 Ir (×6); C to 2 Ir (×2); H to 1 Ir (×2)"}, "top": {"eV_against_the_top_on_the_structures_mesh": 0.0, "parting_Ir1–C2_Å": 3.26, "bonded": "Ir to 5 Ir; C to 1 Ir (×7); C to 2 Ir; H to 1 Ir (×2)"}, "after": {"eV_against_the_top_on_the_structures_mesh": -0.02, "parting_Ir1–C2_Å": 3.43, "bonded": "Ir to 4 Ir; C to 1 Ir (×7); C to 2 Ir; H to 1 Ir (×2)"}}, "at_the_top": {"bonds_to_the_slab_Å": {"Ir1–Ir(s)": [2.52, 2.53, 2.83, 3.07, 3.07], "C2–Ir(s)": [2.19], "C4–Ir(s)": [2.19, 2.27], "H5–Ir(s)": [1.85], "C12–Ir(s)": [2.17], "H13–Ir(s)": [1.92], "C14–Ir(s)": [2.14], "C22–Ir(s)": [2.17], "C24–Ir(s)": [2.11], "C26–Ir(s)": [2.24], "C28–Ir(s)": [2.17]}, "own_bonds_Å": {"C2–C4": 1.45, "C4–H5": 1.19, "C4–C6": 1.52, "C6–C9": 1.54, "C9–C12": 1.55, "C12–H13": 1.17, "C12–C14": 1.51, "C14–C16": 1.53, "C16–H17": 1.15, "C2–C19": 1.52, "C16–C19": 1.53, "C22–C24": 1.51, "C24–C26": 1.48, "C26–C28": 1.45, "Ir1–C30": 2.1, "C22–C30": 1.51, "C28–C30": 1.52}, "bader_charge_e": -0.45, "bader_charges_e": {"Ir1": 0.1, "C2": -0.09, "C4": -0.19, "C6": 0.05, "C9": 0.04, "C12": -0.13, "C14": -0.09, "C16": 0.03, "C19": 0.05, "C22": -0.09, "C24": -0.1, "C26": -0.11, "C28": -0.09, "C30": -0.11}, "work_function_eV": {"clean": 5.53, "with_it": 4.29}, "d_band_centre_of_the_bonded_atoms_when_clean_eV": -2.09, "largest_move_of_a_slab_atom_Å": 0.23, "wavenumbers_cm-1": "24 75 98 121 127 133 148 178 215 224 245 248 275 320 340 343 378 398 421 429 471 504 520 576 595 632 679 728 737 748 775 798 803 818 831 833 874 888 894 898 904 918 934 934 964 972 980 987 1002 1023 1025 1056 1079 1101 1115 1136 1165 1189 1201 1209 1220 1234 1246 1264 1278 1284 1286 1298 1306 1310 1350 1373 1405 1419 1430 1445 2035 2186 2388 2797 2909 2918 2929 2933 2939 2963 2970 2987 2989 3033 3034 3066 3089", "structure_Å": "Ir1 0.00 0.00 0.88; C2 -2.14 2.15 2.07; H3 -1.22 2.65 1.78; C4 -3.36 2.90 1.86; H5 -3.12 4.07 1.81; C6 -4.59 2.62 2.70; H7 -4.40 2.96 3.74; H8 -5.42 3.22 2.32; C9 -4.98 1.12 2.69; H10 -6.05 1.05 2.46; H11 -4.84 0.66 3.68; C12 -4.22 0.25 1.65; H13 -5.08 -0.39 1.21; C14 -3.18 -0.77 2.05; H15 -3.63 -1.70 2.42; C16 -2.05 -0.29 2.95; H17 -1.04 -0.58 2.49; H18 -2.02 -0.87 3.88; C19 -2.01 1.21 3.26; H20 -1.04 1.43 3.75; H21 -2.79 1.43 4.01; C22 2.09 -2.03 1.57; H23 1.42 -2.87 1.80; C24 3.55 -2.20 1.89; H25 3.83 -3.00 2.60; C26 4.06 -0.83 2.11; H27 5.01 -0.64 2.61; C28 2.97 0.12 2.04; H29 3.02 1.08 2.54; C30 1.65 -0.65 2.01; H31 1.20 -0.65 3.03; Ir(s) -0.84 1.93 -1.35; Ir(s) -0.30 -0.78 -1.50; Ir(s) 1.62 1.10 -0.72; Ir(s) 2.10 -1.70 -0.58; Ir(s) -2.43 -1.23 0.10; Ir(s) -3.11 1.46 0.23; Ir(s) -3.64 4.22 0.04; Ir(s) -4.92 -0.33 -0.70; Ir(s) 4.54 -2.57 0.06; Ir(s) 3.96 0.17 0.11"}}, "notes": ["Whatever has over nine atoms other than H is in a wider cell than the rest. Each energy is taken against its own cell's clean slab."], "doubts": ["Some of these results are doubtful; see the notes after them."], "notes_on_the_results": {"doubts": ["Ir(cod)(Cp)* has a ring that lies on the slab, and holds its Ir by only one carbon, so it's well on the way to splitting.", "On a rigid slab the saddle has no imaginary mode, so its lowest one is left out of the rates."]}, "run_times": ["a search for a fragment's poses with the learned potential PET-MAD (151 atoms): 9,591 s on 16 vCPUs (Intel Xeon Platinum 8488C).", "a search for a step's saddles with the learned potential PET-MAD, 2 runs (151 atoms): 11,543 to 16,552 s each on 16 vCPUs (AMD EPYC 9755).", "rev-vdW-DF2 search for a saddle and its ends in our DFT code, with the learned potential PET-MAD choosing the steps, 3 runs (151 atoms): 2,153 to 5,135 s each on 16 vCPUs (AMD EPYC, AMD EPYC 9755).", "rev-vdW-DF2 relaxation of a slab in our DFT code (120 atoms): 117 s on 16 vCPUs (AMD EPYC).", "rev-vdW-DF2 single point on a slab in our DFT code, with a search for lower electronic states, 3 runs (120 to 151 atoms): 104 to 777 s each on 16 vCPUs (AMD EPYC).", "r²SCAN+rVV10 single point on a slab in our DFT code, with a search for lower electronic states, 2 runs (120 to 151 atoms): 311 to 534 s each on 16 vCPUs (AMD EPYC, Intel Xeon).", "optB88-vdW single point on a slab in our DFT code, with a search for lower electronic states, 2 runs (120 to 151 atoms): 119 to 120 s each on 16 vCPUs (AMD EPYC).", "RPBE single point on a slab in our DFT code, with a search for lower electronic states, 2 runs (120 to 151 atoms): 76 to 96 s each on 16 vCPUs (AMD EPYC).", "searches for saddles and their ends with a learned potential, and not DFT (151 atoms): 46 s on one shared H100.", "rev-vdW-DF2 force constants of an adsorbate by finite differences in our DFT code, 6 runs (151 atoms): 1,288 to 2,036 s each on 16 vCPUs (AMD EPYC, Intel Xeon)."]}